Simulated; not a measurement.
{"formula": "Co7Ir3", "space_group": "C2/m", "property": "relaxed structure and formation energy", "method": {"name": "r²SCAN", "program": "dft", "known_error": "On magnetic metals in our tests, it missed measured formation enthalpies by 0.08 eV per atom and volumes by 2% on average. Its competing phases and elements may have used any of our builds. Put on one zero, their energies agreed within 0.13 meV per atom in nine of ten, but about one magnetic run in fifty ended in another state."}, "notes": ["A learned potential took the relaxation's first steps, and DFT finished it. No distortion of lower symmetry was looked for, except any that an order of spins or orbitals brings, so the crystal may be unstable against one.", "The values with spin–orbit coupling rest on a further run, with no atom moved and the spins started along c. All the others leave it out.", "The hull is built from a list of measured and predicted phases of these elements, in the same method. Most of those were relaxed by a learned potential and then loosely by DFT, which in a few left the potential's cell as it was.", "In our tests the cohesive energies of 22 transition metals missed by 0.4 eV per atom on average, and a compound carries its elements' errors in proportion.", "The states at the Fermi level are averaged over about 0.1 eV.", "A label such as Co1 counts that element's sites, in the structure's order.", "The formation energy is relative to ferromagnetic fcc Co (lower in r²SCAN than its usual form) and fcc Ir.", "r²SCAN puts the magnetic metals Cr, Fe and Co too low in energy beside many of their compounds, so one that has been made can seem unstable, most of all where that element is among its competing phases. In our tests, the formation energies of CoSb, Co₂P, Zr₂Co, HfCo₂, FeGe, FeSi and Cr₃Si lay about 0.1 to 0.2 eV per atom above measured ones, but those of Pt's alloys with Cr or Fe (CrPt₃, FePt, FePt₃ and Fe₃Pt) lay about as far below.", "The magnetic orders were compared without spin–orbit coupling, which is strong on Ir, and can change which is lowest.", "r²SCAN can give a metal moments that are too large, or that the real one lacks, and can choose the wrong order."], "structure": {"cell": {"a": 13.174, "b": 3.662, "c": 5.169, "beta": 101.87}, "sites": [["Co", "2a", 0, 0, 0], ["Co", "4i", 0.2002, 0, 0.597], ["Co", "4i", 0.4014, 0, 0.6988], ["Co", "4i", 0.4018, 0, 0.1978], ["Ir", "2c", 0, 0, 0.5], ["Ir", "4i", 0.1974, 0, 0.1063]], "relaxed_in": "r²SCAN", "before_relaxation": {"source": "a calculated one from the Alexandria database", "space_group": "C2/m", "cell": {"a": 13.128, "b": 3.654, "c": 5.146, "beta": 101.87}, "sites": [["Co", "2a", 0, 0, 0], ["Co", "4i", 0.2, 0, 0.5953], ["Co", "4i", 0.4012, 0, 0.6987], ["Co", "4i", 0.4023, 0, 0.1995], ["Ir", "2c", 0, 0, 0.5], ["Ir", "4i", 0.1977, 0, 0.1045]]}}, "values": {"formation_energy_eV_per_atom": 0.037, "energy_above_hull_meV_per_atom": 37, "cohesive_energy_eV_per_atom": 5.41, "band_gap_eV": 0.0, "states_at_fermi_level_per_eV_per_atom": 0.82, "unenhanced_sommerfeld_coefficient_mJ_per_K2_per_mol_of_atoms": 1.94, "density_g_per_cm3": 13.46, "volume_Å3_per_atom": 12.2, "magnetic_order": "ferromagnetic", "kind_of_order_is_decided_in_this_method": true, "net_moment_μB_per_formula_unit": 16.4, "formation_energy_with_spin_orbit_eV_per_atom": 0.034, "band_gap_with_spin_orbit_eV": 0.0, "states_at_fermi_level_with_spin_orbit_per_eV_per_atom": 0.82, "dimensions_of_bonding": 3, "is_polar": false, "nearest_neighbours_Å": {"Co–Ir": 2.53, "Co–Co": 2.54}, "neighbours": {"Co1": "4 Ir (2 at 2.54 and 2 at 2.58 Å) and 8 Co (4 at 2.57 and 4 at 2.58 Å) [cuboctahedron]", "Co2": "5 Ir (1 at 2.53, 3 at 2.58 and 1 at 2.64 Å) and 7 Co at 2.57 to 2.62 Å [cuboctahedron]", "Co3": "8 Co (1 at 2.54, 5 at 2.58 and 2 at 2.59 Å) and 4 Ir (2 at 2.57 and 2 at 2.58 Å) [cuboctahedron]", "Co4": "7 Co at 2.54 to 2.62 Å and 5 Ir (2 at 2.58, 2 at 2.59 and 1 at 2.64 Å) [cuboctahedron]", "Ir1": "12 Co at 2.58 Å [cuboctahedron]", "Ir2": "10 Co at 2.53 to 2.64 Å and 2 Ir at 2.67 Å [cuboctahedron]"}, "lowest_mixture_of_other_formulas": [{"formula": "Co", "share_of_atoms": 0.7}, {"formula": "Ir", "share_of_atoms": 0.3}], "energy_above_that_mixture_meV_per_atom": 37}, "notes_on_the_results": {"notes": ["Another structure of this formula, one from Alexandria in space group Amm2, lies 16 meV per atom above the crystal."]}, "run_times": {"relaxation_and_ground_state": ["The learned potential PET-OMat, first guess at the structure, which DFT may not use (10 atoms): 13 s on 4 vCPUs (AMD EPYC).", "r²SCAN single point, 2 runs (10 atoms): 13 s (280 k-points, light settings) and 17 s (80 k-points, spin-polarised) on 4 vCPUs (AMD EPYC).", "r²SCAN single point, 49 runs (spin-polarised): from 6 s (10 atoms, 280 k-points, light settings) to 45 s (20 atoms, 378 k-points) on 16 vCPUs, summing to 15 min.", "r²SCAN relaxation, 5 runs (spin-polarised): from 28 s (10 atoms, 360 k-points, 6 steps) to 52 s (20 atoms, 168 k-points, 7 steps) on 16 vCPUs (AMD EPYC), summing to 3.3 min.", "r²SCAN single point with band energies, 2 runs (10 atoms, 768 k-points, bands at 244 k-points, spin-polarised): 42 to 53 s each on 16 vCPUs (AMD EPYC).", "r²SCAN single point with density of states (10 atoms, 196 k-points, 1,568-point k-mesh for the density of states, spin-polarised): 17 s on 16 vCPUs (AMD EPYC).", "r²SCAN+SOC single point with density of states (10 atoms, 196 k-points, 1,568-point k-mesh for the density of states): 88 s on 16 vCPUs (AMD EPYC).", "Together these used 6.0 vCPU-hours."]}}